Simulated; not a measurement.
{"formula": "K3AgMo2O8", "space_group": "P-3m1", "property": "effective masses", "method": {"name": "r²SCAN without spin–orbit coupling or phonons, as the bare bands' conductivity masses, averaged over each edge's carriers at 300 K", "program": "The DFT code and BoltzTraP2 26.3.1"}, "notes": ["A carrier's mass is the harmonic mean over directions.", "The distance to the next band is the least at one k-point, among the states within 0.1 eV of the edge.", "A density-of-states mass gives the effective density of states at 300 K, and can lie under the conductivity mass where a band isn't parabolic.", "Values are capped at 50 mₑ. A heavier mass is only rough, and the interpolation's noise can make it far too light.", "Coordinates of k are in the reciprocal axes of the conventional cell.", "The remaining notes are on the crystal's structure and ground state.", "r²SCAN puts Cu's and Ag's filled d levels too high, so such a compound's gap is typically 0.8 to 1.5 eV too narrow, and can close."], "caution": "Some of these results are doubtful; see the notes after them.", "values": {"electron_mass_mₑ": 6.0, "electron_masses_by_direction_mₑ": {"in the ab plane": 4.7, "along c": 14}, "electron_density_of_states_mass_mₑ": 14, "effective_density_of_conduction_states_at_300_K_per_cm3": 1.3e+21, "conduction_bottom_at": "near k = (0, 0.41, 0.36)", "distance_to_the_next_conduction_band_eV": 0.01, "hole_mass_mₑ": 24, "hole_masses_by_direction_mₑ": {"in the ab plane": 16, "along c": "over 50"}, "hole_density_of_states_mass_mₑ": 19, "effective_density_of_valence_states_at_300_K_per_cm3": 2.1e+21, "valence_top_at": "A", "distance_to_the_next_valence_band_eV": 0.0}, "structure": {"cell": {"a": 6.003, "c": 7.698}, "sites": [["K", "1a", 0, 0, 0], ["K", "2d", "1/3", "2/3", 0.3512], ["Ag", "1b", 0, 0, 0.5], ["Mo", "2d", "1/3", "2/3", 0.7938], ["O", "2d", "1/3", "2/3", 0.0218], ["O", "6i", 0.1747, 0.8253, 0.7087]], "relaxed_in": "r²SCAN", "starting_structure": "a calculated one from the Alexandria database"}, "ground_state": {"method": "r²SCAN", "program": "dft", "energy_above_hull_meV_per_atom": 14, "magnetic_order": "none"}, "notes_on_the_results": {"notes": ["Holes, whose edge lies at A: 16.2 mₑ in the ab plane and 270 along c, with a harmonic mean of 23.6. Their density-of-states mass, with all bands and valleys, is 19.1 mₑ. Two bands meet at the edge, to within 5 meV."], "on_the_method": {"known_error": "We have no test on bands as narrow as its electrons' and holes', whose masses depend strongly on the functional, and whose real carriers often hop as small polarons."}}, "run_times": {"this_property": ["r²SCAN single point with band energies, 2 runs (14 atoms, 36 k-points): 11 s (bands at 1 k-point) and 20 s (bands at 38 k-points) on 4 vCPUs (Intel Xeon).", "r²SCAN single point with band energies, 4 runs (14 atoms, 36 k-points): from 9 s (bands at 72 k-points) to 28 s (bands at 320 k-points) on 16 vCPUs, summing to 73 s.", "BoltzTraP2, band interpolation and Boltzmann transport (14 atoms, 7 bands, 303 irreducible k-points): 4 s on 4 vCPUs (AMD EPYC).", "Together these used 22 vCPU-minutes."]}}